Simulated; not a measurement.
{"formula": "RbCuCoBr5", "space_group": "C2/c", "property": "magnetic ground state among collinear orders", "method": {"name": "r²SCAN+U+rVV10 (U = 2.3 eV on Co)", "program": "dft", "known_error": "On oxides and halides with a U in our tests, it told rightly whether a magnet has a net moment or is an antiferromagnet in 158 of 184, missed measured ordered moments by 0.3 μB on average, and gave an order to 10 of 11 that really have none. Its competing phases and elements may have used any of our builds. Put on one zero, their energies agreed within 0.13 meV per atom in nine of ten, but about one magnetic run in fifty ended in another state."}, "notes": ["The moments are spins alone, and a site's is that within a sphere whose radius is about 0.4 of its atom's shortest bond.", "A label such as Br2 counts that element's sites, in the structure's order.", "r²SCAN binds monovalent Cu in halides too weakly against divalent Cu and the metal, by 0.3 to 0.5 eV for each Cu atom in our tests against measurement. So it makes the real CuCl, CuBr and CuI unstable, and halides with less Cu too stable."], "caution": "Some of these results are doubtful; see the notes after them.", "structure": {"cell": {"a": 9.404, "b": 11.867, "c": 9.008, "beta": 108.91}, "sites": [["Rb", "4e", 0, 0.3603, 0.25], ["Cu", "4a", 0, 0, 0], ["Co", "4e", 0, 0.7033, 0.25], ["Br", "4e", 0, 0.0716, 0.25], ["Br", "8f", 0.1215, 0.179, 0.605], ["Br", "8f", 0.1781, 0.4077, 0.9461]], "relaxed_in": "r²SCAN+U+rVV10 (U = 2.3 eV on Co)", "starting_structure": "a calculated one from the Alexandria database"}, "values": {"magnetic_order": "antiferromagnetic", "kind_of_order_is_decided_in_this_method": false, "net_moment_μB_per_formula_unit": 0.0, "site_moments_μB": {"Cu": [0.43, -0.43], "Co": [2.59, -2.59], "Br2": [0.09, -0.09, 0.03, -0.03], "Br3": [0.04, -0.04]}, "list_of_orders": [{"order": "the ground state's order (spins opposed in half of the Co–Cu pairs at 4.19 Å, all of the Cu–Cu pairs at 4.50 Å, half of the Co–Cu pairs at 5.12 Å, none of the Co–Co pairs at 5.48 Å and all at 6.61 Å)", "energy_meV_per_magnetic_atom": -31}, {"order": "spins opposed in half of the Co–Cu pairs at 4.19 Å, all of the Cu–Cu pairs at 4.50 Å, none of the Co–Cu pairs at 5.12 Å, half of the Co–Co pairs at 5.48 Å and all at 6.61 Å", "energy_meV_per_magnetic_atom": -30}, {"order": "spins opposed in half of the Co–Cu pairs at 4.19 Å, all of the Cu–Cu pairs at 4.50 Å, half of the Co–Cu pairs at 5.12 Å, all of the Co–Co pairs at 5.48 Å and all at 6.61 Å", "energy_meV_per_magnetic_atom": -30}, {"order": "spins opposed in all of the Co–Cu pairs at 4.19 Å, none of the Cu–Cu pairs at 4.50 Å, none of the Co–Cu pairs at 5.12 Å, all of the Co–Co pairs at 5.48 Å and none at 6.61 Å", "energy_meV_per_magnetic_atom": -13.4}, {"order": "Co opposed to Cu (spins opposed in all of the Co–Cu pairs at 4.19 Å, none of the Cu–Cu pairs at 4.50 Å, all of the Co–Cu pairs at 5.12 Å, none of the Co–Co pairs at 5.48 Å and none at 6.61 Å)", "energy_meV_per_magnetic_atom": -12.2}, {"order": "parallel spins", "energy_meV_per_magnetic_atom": 0}]}, "ground_state": {"method": "r²SCAN+U+rVV10", "program": "dft", "energy_above_hull_meV_per_atom": 45}, "notes_on_the_results": {"notes": ["By their coarse meshes of k-points, the list's energies can be several meV off.", "The magnetic order is undecided, since the lowest states are too close to rank with confidence. One of them has a net moment of 3.0 μB per formula unit, and the values are for another. Spins are opposed in half of the Co–Cu pairs at 4.18 Å and in all of the Cu–Cu pairs at 4.50 Å. The spins form (1 0 −1) layers 1.9 Å apart, two up and two down.", "This is the lowest state found from 17 collinear starts. The list's distances and energies, per Cu or Co atom, are from rougher runs with fewer k-points, on the structure relaxed from parallel spins. With the two compared states relaxed and with the full k-points, this state lies 47 meV per Cu or Co atom below parallel spins. The gap depends on the order: in r²SCAN+U+rVV10 and on the same k-points, another state, with a net moment of 3.0 μB per formula unit, has a gap that is 0.16 eV narrower. The list leaves out further states, from −30 up.", "In its magnetic order, a distortion shifts atoms by up to 0.09 Å, which is averaged out in the structure that is given. Before that averaging, Cu has 6 Br (4 at 2.41 to 2.46 and 2 at 2.99 to 3.22 Å).", "The electrons with a U may settle in several states, and this is the lowest that a search found in this cell.", "The crystal has moments on Cu, which has no U, and in our tests on such compounds the gap in r²SCAN+U+rVV10 was typically a third of HSE06's."]}}